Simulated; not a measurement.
{"formula": "C6H4BaN2O5", "space_group": "P-1", "property": "Seebeck coefficient against doping and temperature", "of": {"carriers": "holes"}, "method": {"name": "Boltzmann equation at a constant relaxation time, on HSE06's bands with spin–orbit coupling, as our own script fitted them to its levels and r²SCAN's", "program": "The DFT code and BoltzTraP2 26.3.1", "known_error": "In our only tests with gaps over 1 eV in r²SCAN, on three oxides and TiCoSb, whose gaps reach 2.2 eV, it fell short of all 14 measured coefficients, typically by a third."}, "notes": ["BoltzTraP2 interpolated the bands from 575 k-points that symmetry leaves distinct, and misses further points near the edges by about 7 meV.", "Each mass is that of one parabolic band with as many holes and the same conductivity or Seebeck coefficient.", "While one sign of carrier conducts, the coefficient depends on how the relaxation time changes with energy, and not on its length. The second set of values has scattering in proportion to the density of states, which in doped crystals missed measurements by more, nearly always falling short, and sometimes had the wrong sign.", "The highest power factor is sought among the dopings of 10¹⁷ to 10²¹ per cm³ that give the coefficient the carriers' own sign, and leave the Fermi level within 0.5 eV of the gap.", "Doping only moves the Fermi level in the static crystal's bands, which is crude at 10²¹ per cm³. Phonon drag and polarons are left out, and whether the crystal can be so doped or so heated isn't calculated.", "The remaining notes are on the crystal's structure and ground state.", "The gap in r²SCAN+rVV10 is typically 20 to 30% too narrow, by our tests."], "caution": "Some of these results are doubtful; see the notes after them.", "values": {"seebeck_coefficient_microvolt_per_K": null}, "structure": {"cell": {"a": 5.577, "b": 7.897, "c": 9.776, "alpha": 94.11, "beta": 106.26, "gamma": 97.04}, "sites": [["Ba", "2i", 0.1803, 0.2837, 0.4484], ["C", "2i", 0.0648, 0.2348, 0.9089], ["C", "2i", 0.1131, 0.1956, 0.0491], ["C", "2i", 0.1407, 0.6814, 0.1468], ["C", "2i", 0.1881, 0.616, 0.2911], ["C", "2i", 0.229, 0.6893, 0.9215], ["C", "2i", 0.2947, 0.6479, 0.0614], ["O", "2i", 0.0087, 0.6001, 0.3464], ["O", "2i", 0.2235, 0.0152, 0.6297], ["O", "2i", 0.3722, 0.7736, 0.6352], ["O", "2i", 0.3791, 0.9886, 0.3518], ["O", "2i", 0.3986, 0.5679, 0.3446], ["N", "2i", 0.0261, 0.7639, 0.8651], ["N", "2i", 0.4069, 0.9346, 0.6383], ["H", "2i", 0.1839, 0.2016, 0.8437], ["H", "2i", 0.2718, 0.1303, 0.0962], ["H", "2i", 0.3378, 0.6576, 0.8495], ["H", "2i", 0.4579, 0.5853, 0.1033]], "relaxed_in": "r²SCAN+rVV10", "starting_structure": "a measured one from the Crystallography Open Database"}, "ground_state": {"method": "r²SCAN+rVV10", "program": "dft", "energy_above_hull_meV_per_atom": 395, "magnetic_order": "none"}, "notes_on_the_results": {"notes": ["The fit to HSE06's levels misses by more than our check allows. So the figures are only a guide, and aren't counted as this crystal's values.", "The bands are r²SCAN's, corrected by a fit to HSE06's own levels at 61 k-points. Near the edges the fit misses a point that is left out of it by about 58 meV, on average.", "The bands have a gap of 4.45 eV, against a gap of 3.70 eV in r²SCAN with spin–orbit coupling.", "Within 0.3 eV of their top, the valence bands have maxima at the zone-boundary point k = (−0.5, 0.5, 0.5) (one valley) and at a point near k = (0.33, 0.46, −0.56) (2 valleys, 0.03 eV lower). Here k is in the reciprocal axes of the conventional cell. Near the valence band's top the fit misses one of HSE06's own levels by 203 meV, so a valley there may be only the fit's, and the holes' masses and coefficients may be well off. Near the conduction band's bottom the fit misses one of HSE06's own levels by 39 meV. Valleys with a barrier of under 15 meV between them count as one.", "The values without an axis are for grains of all orientations side by side. In so low a symmetry the axes are the conductivity's principal ones, which are found anew at each doping and temperature. It can conduct under 5% as well along the third as it does at best, so the coefficient there is of little use."]}, "run_times": {"this_property": ["r²SCAN single point, 2 runs (36 atoms): 8 s (24 k-points) and 19 s (108 k-points) on 16 vCPUs (AMD EPYC).", "r²SCAN single point with band energies, 3 runs (36 atoms, 24 k-points): from 10 s (bands at 15 k-points) to 19 s (bands at 63 k-points) on 16 vCPUs (AMD EPYC), summing to 47 s.", "r²SCAN+SOC single point with band energies, 11 runs (36 atoms, 24 k-points): from 14 s (bands at 7 k-points) to 2.9 min (bands at 67 k-points) on 16 vCPUs, summing to 13 min.", "Gaussian-process model of a hybrid's correction to the bands, 5 runs: 1 to 9 s each on 4 vCPUs (Intel Xeon), summing to 27 s.", "HSE06+SOC single point with band energies, 5 runs (36 atoms, 12 k-points, light settings): from 1.7 min (bands at 9 k-points) to 3.2 min (bands at 12 k-points) on 32 vCPUs (Intel Xeon), summing to 12 min.", "BoltzTraP2, band interpolation and Boltzmann transport (36 atoms, 14 bands, 575 irreducible k-points): 33 s on 4 vCPUs (Intel Xeon).", "BoltzTraP2, band interpolation and search for valleys (36 atoms, 14 bands, 575 irreducible k-points): 21 s on 4 vCPUs (Intel Xeon).", "Together these used 11 vCPU-hours."]}}